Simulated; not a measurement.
{"formula": "Cs2ZnSn3Se8", "space_group": "P2_12_12_1", "property": "relaxed structure and ground state", "method": {"name": "revPBE+D3", "program": "dft", "in_general": "The crystal is relaxed with density functional theory in a plane-wave PAW code, using revPBE+D3, with spin. That is revPBE, a GGA functional, with the D3(BJ) correction for dispersion forces. DFT starts from a learned potential's guess (PET-MAD or PET-OMat) where that lies near the starting structure, and from the starting structure too where the guess goes far. A few collinear magnetic orders are tried wherever a moment survives, and the relaxation keeps the starting symmetry unless such an order lowers it. All this is at 0 K, for perfectly ordered crystals, without zero-point energy, spin–orbit coupling or a Hubbard U."}, "structure": {"cell": {"a": 7.814, "b": 12.4, "c": 18.351}, "sites": [["Cs", "4a", 0.2246, 0.1784, 0.1574], ["Cs", "4a", 0.2489, 0.1212, 0.5517], ["Zn", "4a", 0.0115, 0.9984, 0.3453], ["Sn", "4a", -0.0007, 0.4886, 0.6511], ["Sn", "4a", 0.2251, 0.4223, 0.9843], ["Sn", "4a", 0.2423, 0.4422, 0.3201], ["Se", "4a", 0.0129, 0.1269, 0.9559], ["Se", "4a", 0.0167, 0.1258, 0.7414], ["Se", "4a", 0.0357, 0.8836, 0.2343], ["Se", "4a", 0.0429, 0.8718, 0.4492], ["Se", "4a", 0.2329, 0.6238, 0.1583], ["Se", "4a", 0.2313, 0.3541, 0.8508], ["Se", "4a", 0.2397, 0.6262, 0.9542], ["Se", "4a", 0.2437, 0.1354, 0.3513]], "relaxed_in": "revPBE+D3", "starting_structure": "a measured one from the Crystallography Open Database", "before_relaxation": {"space_group": "P2_12_12_1", "cell": {"a": 7.815, "b": 12.653, "c": 18.375}, "sites": [["Cs", "4a", 0.2308, 0.1818, 0.1561], ["Cs", "4a", 0.2489, 0.1285, 0.5534], ["Zn", "4a", 0.015, 0.9987, 0.3469], ["Sn", "4a", 0.0018, 0.4866, 0.6508], ["Sn", "4a", 0.2285, 0.4298, 0.9851], ["Sn", "4a", 0.2385, 0.4483, 0.3186], ["Se", "4a", 0.0099, 0.1189, 0.9552], ["Se", "4a", 0.0125, 0.1146, 0.7405], ["Se", "4a", 0.0327, 0.8893, 0.2356], ["Se", "4a", 0.0377, 0.8777, 0.4527], ["Se", "4a", 0.2321, 0.62, 0.1561], ["Se", "4a", 0.2399, 0.357, 0.8555], ["Se", "4a", 0.2422, 0.6245, 0.9492], ["Se", "4a", 0.2482, 0.1313, 0.3517]]}}, "values": {"volume_Å3_per_atom": 31.75, "density_g_per_cm3": 4.93, "formation_energy_eV_per_atom": -0.627, "band_gap_eV": 1.08, "least_direct_gap_eV": 1.08, "magnetic_order": "none"}, "measured": ["Measured at an unlisted temperature: a = 7.815 Å, b = 12.653 Å and c = 18.375 Å (Morris et al., Chemistry of Materials, 2013; COD 4001812). The relaxed volume is 2.1% smaller. In the measured cell, the relaxed fractional coordinates put every atom within 0.15 Å of its measured place. One Cs atom's nearest Cs in the measured crystal lies at 4.36 Å, and in the relaxed one those two lie 4.20 Å apart. Either the calculation or the measurement may be at fault, since published coordinates are often much less sure than the cell."], "notes_on_the_results": {"notes": ["Relaxed Cs₂ZnSn₃Se₈: space group P2_12_12_1, 56 atoms in the primitive cell, 31.75 Å³ per atom, 4.93 g/cm³", "Neighbours: Cs1 has 10 Se at 3.60 to 4.28 Å and 1 Cs at 4.20 Å [1 more Se at 4.55 Å]. Cs2 has 9 Se at 3.61 to 4.00 Å. Zn has 4 Se (1 at 2.46, 1 at 2.48 and 2 at 2.49 Å) [ZnSe₄ tetrahedron, angles 98 to 120°]. Sn1, Sn2 and Sn3 have 4 Se at 2.50 to 2.61 Å [SnSe₄ tetrahedron, angles 96 to 118°]. Se1 and Se7 have 2 Sn at 2.58 to 2.61 Å (83 to 98° apart) and 3 Cs at 3.61 to 4.10 Å. Se2 and Se6 have 2 Sn at 2.57 to 2.61 Å (84 to 94° apart) and 2 Cs at 3.81 to 3.98 Å. Se3 and Se4 have 1 Zn at 2.48 to 2.49 Å, 1 Sn at 2.50 Å (Zn–Se–Sn 95 to 98°) and 3 Cs at 3.73 to 4.28 Å. Se5 has 1 Zn at 2.46 Å, 1 Sn at 2.52 Å (Zn–Se–Sn 107°) and 1 Cs at 3.72 Å. Se8 has 1 Zn at 2.49 Å, 1 Sn at 2.52 Å (Zn–Se–Sn 99°) and 2 Cs at 3.60 and 3.68 Å. The shortest Sn–Sn distance is 3.46 Å and Zn–Sn 3.69 Å.", "DFT ends in this structure both from the starting structure and from a learned potential's guess.", "Formation energy: −0.627 eV per atom, from bcc Cs (space group Im-3m), hcp Zn (space group P6_3/mmc), white Sn (space group I4_1/amd; revPBE+D3 puts this form 96 meV per atom lower than grey Sn) and trigonal Se (space group P3_121).", "Magnetism: no moments survive from a start with parallel spins.", "Band gap (revPBE+D3): 1.08 eV, direct, at Γ."]}, "run_times": {"this_calculation": ["The learned potential PET-MAD, first guess at the structure, which DFT may not use (56 atoms): 26 s on 4 vCPUs (AMD EPYC).", "revPBE+D3 single point, 3 runs (56 atoms): from 38 s (6 k-points, spin-polarised) to 43 s (24 k-points) on 16 vCPUs (AMD EPYC), summing to 2.0 min.", "revPBE+D3 relaxation, 2 runs (56 atoms): 50 s (4 k-points, 7 steps) and 77 s (6 k-points, 8 steps) on 16 vCPUs (AMD EPYC).", "revPBE+D3 single point with band energies, 3 runs (56 atoms, 6 k-points): from 31 s (bands at 4 k-points) to 74 s (bands at 27 k-points) on 16 vCPUs, summing to 2.6 min.", "s-dftd3, D3 dispersion energies at several volumes (56 atoms): 1 s on 4 vCPUs (Intel Xeon).", "Together these used 1.8 vCPU-hours."]}}